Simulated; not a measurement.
{"material": "amorphous Si₀.₈Al₀.₂N₁.₂₇ on GaN", "family": "amorphous insulators on GaN and silicon carbide", "design": {"channel": "GaN", "host": "Si", "guest": "Al", "share": 0.2, "nitrogen": 1}, "what": "one periodic stack of amorphous Si₀.₈Al₀.₂N₁.₂₇ and GaN(0001), with two interfaces", "formula": "Al13Ga120H18N207Si51", "method": "Quenched from the melt with the learned potential PET-MAD, and partly relaxed in r²SCAN with the channel's inner planes held. The barriers use this stack's line-up, HSE06 edges for the channel, and dielectric-dependent PBE0 edges for the vibrating glass. The channel is two mirrored halves, whose backs are capped with hydrogen and face each other across a gap.", "check_against_measurements": {"summary": "Barriers for holes were compared with 18 photoemission values from three groups, mostly of simple oxides on GaN. A change of insulator within one group's values was 0.63 eV off, against 1.03 eV for predicting no change, but among the metal oxides alone it was hardly better than predicting no change. Barriers for electrons failed the same check (1.6 eV off, no better than no change), and oxynitrides, the interface's own dipole and the other properties are unchecked.", "properties": {"barrier for holes": {"bar": "missed, with an error in a change of 0.63 eV, where 0.5 was allowed and predicting no change gives 1.03", "least_change_taken_as_resolved": "0.65 eV"}}, "failed": {"barrier for electrons": "an error in a change of 1.63 eV, against a bar of 0.50 and 1.60 for predicting no change"}}, "known_limit": "Against 12 measured cases on GaN and SiC, ten of this method's conduction edges were within about 0.8 eV, as often high as low. MgO's was about 3 eV too low, and that of an oxide of Al and Ti 1.5 eV too high. So a change in the barrier for electrons between insulators was no better than predicting none.", "caveats": ["By our own rule, a cell is partly crystallised if its cations' strongest Bragg peak is over half a perfect crystal's. Glassy ones have 0.15 to 0.4 of it, and some lie between.", "The hybrid's gaps of these glasses can miss those of real films by about 2 eV either way. Silica's is 9.9 eV against a measured 8.9 (Afanas'ev and Stesmans, 2000), and MgO's barriers on GaN are 2.3 eV for holes and 0.1 for electrons, against a measured 1.2 and 2.8 (Supardan and colleagues, 2019)."], "against_photoemission": "This very pair wasn't compared. In the check's Si₃N₄ on GaN, the barrier for holes is 0.53 eV above one group's measured value. This design may miss by another amount.", "quench_ps": 13.8, "partly_crystallised": false, "strongest_bragg_peak_of_the_cations": 0.163, "barriers_ev": {"electrons": 1.653, "holes": 0.097}, "r2scan_gap_at_one_k_point_ev": 0.053, "largest_force_left_ev_angstrom": 0.1, "structure_from_learned_potential": {"lattice_angstrom": [[9.567, 5.524, 0.0], [-9.567, 5.524, 0.0], [0.0, 0.0, 47.489]], "sites_fractional": [["Ga", 0.9945, 0.516, 0.5912], ["Ga", 0.1494, 0.8471, 0.5916], ["Ga", 0.0025, 0.995, 0.59], ["Ga", 0.165, 0.3412, 0.5916], ["Ga", 0.3284, 0.6745, 0.5909], ["Ga", 0.3304, 0.1755, 0.5912], ["Ga", 0.498, 0.5116, 0.59], ["Ga", 0.6668, 0.8428, 0.5871], ["Ga", 0.4924, 0.9982, 0.5942], ["Ga", 0.6549, 0.3291, 0.5916], ["Ga", 0.8213, 0.6664, 0.5884], ["Ga", 0.8323, 0.1744, 0.5942], ["N", 0.165, 0.6812, 0.5778], ["N", 0.3308, 0.0055, 0.579], ["N", 0.1636, 0.174, 0.5773], ["N", 0.3282, 0.5076, 0.5767], ["N", 0.4939, 0.837, 0.5767], ["N", 0.4956, 0.3412, 0.5774], ["N", 0.6602, 0.6724, 0.5746], ["N", 0.8421, 0.0131, 0.5776], ["N", 0.661, 0.1635, 0.5785], ["N", 0.8213, 0.4959, 0.577], ["N", 0.9849, 0.8255, 0.5733], ["N", 0.9964, 0.3438, 0.5797], ["Ga", 0.1668, 0.6689, 0.5366], ["Ga", 0.3338, 0.0004, 0.5372], ["Ga", 0.1665, 0.1679, 0.5364], ["Ga", 0.3329, 0.5011, 0.5362], ["Ga", 0.4984, 0.8337, 0.536], ["Ga", 0.4998, 0.3345, 0.5364], ["Ga", 0.6661, 0.667, 0.5349], ["Ga", 0.8359, 0.0029, 0.5365], ["Ga", 0.6659, 0.1654, 0.5373], ["Ga", 0.8317, 0.499, 0.5362], ["Ga", 0.9987, 0.8323, 0.5343], ["Ga", 0.999, 0.3342, 0.5374], ["N", 0.0, 0.5, 0.5227], ["N", 0.1667, 0.8333, 0.5227], ["N", 0.0, 0.0, 0.5227], ["N", 0.1667, 0.3333, 0.5227], ["N", 0.3333, 0.6667, 0.5227], ["N", 0.3333, 0.1667, 0.5227], ["N", 0.5, 0.5, 0.5227], ["N", 0.6667, 0.8333, 0.5227], ["N", 0.5, 0.0, 0.5227], ["N", 0.6667, 0.3333, 0.5227], ["N", 0.8333, 0.6667, 0.5227], ["N", 0.8333, 0.1667, 0.5227], ["Ga", 0.0, 0.5, 0.4814], ["Ga", 0.1667, 0.8333, 0.4814], ["Ga", 0.0, 0.0, 0.4814], ["Ga", 0.1667, 0.3333, 0.4814], ["Ga", 0.3333, 0.6667, 0.4814], ["Ga", 0.3333, 0.1667, 0.4814], ["Ga", 0.5, 0.5, 0.4814], ["Ga", 0.6667, 0.8333, 0.4814], ["Ga", 0.5, 0.0, 0.4814], ["Ga", 0.6667, 0.3333, 0.4814], ["Ga", 0.8333, 0.6667, 0.4814], ["Ga", 0.8333, 0.1667, 0.4814], ["N", 0.1667, 0.6667, 0.468], ["N", 0.3333, 1.0, 0.468], ["N", 0.1667, 0.1667, 0.468], ["N", 0.3333, 0.5, 0.468], ["N", 0.5, 0.8333, 0.468], ["N", 0.5, 0.3333, 0.468], ["N", 0.6667, 0.6667, 0.468], ["N", 0.8333, 1.0, 0.468], ["N", 0.6667, 0.1667, 0.468], ["N", 0.8333, 0.5, 0.468], ["N", 0.0, 0.8333, 0.468], ["N", 1.0, 0.3333, 0.468], ["Ga", 0.1667, 0.6667, 0.4268], ["Ga", 0.3333, 1.0, 0.4268], ["Ga", 0.1667, 0.1667, 0.4268], ["Ga", 0.3333, 0.5, 0.4268], ["Ga", 0.5, 0.8333, 0.4268], ["Ga", 0.5, 0.3333, 0.4268], ["Ga", 0.6667, 0.6667, 0.4268], ["Ga", 0.8333, 1.0, 0.4268], ["Ga", 0.6667, 0.1667, 0.4268], ["Ga", 0.8333, 0.5, 0.4268], ["Ga", 0.0, 0.8333, 0.4268], ["Ga", 1.0, 0.3333, 0.4268], ["N", 0.0, 0.5, 0.4133], ["N", 0.1667, 0.8333, 0.4133], ["N", 0.0, 0.0, 0.4133], ["N", 0.1667, 0.3333, 0.4133], ["N", 0.3333, 0.6667, 0.4133], ["N", 0.3333, 0.1667, 0.4133], ["N", 0.5, 0.5, 0.4133], ["N", 0.6667, 0.8333, 0.4133], ["N", 0.5, 0.0, 0.4133], ["N", 0.6667, 0.3333, 0.4133], ["N", 0.8333, 0.6667, 0.4133], ["N", 0.8333, 0.1667, 0.4133], ["Ga", 0.0, 0.5, 0.3721], ["Ga", 0.1667, 0.8333, 0.3721], ["Ga", 0.0, 0.0, 0.3721], ["Ga", 0.1667, 0.3333, 0.3721], ["Ga", 0.3333, 0.6667, 0.3721], ["Ga", 0.3333, 0.1667, 0.3721], ["Ga", 0.5, 0.5, 0.3721], ["Ga", 0.6667, 0.8333, 0.3721], ["Ga", 0.5, 0.0, 0.3721], ["Ga", 0.6667, 0.3333, 0.3721], ["Ga", 0.8333, 0.6667, 0.3721], ["Ga", 0.8333, 0.1667, 0.3721], ["N", 0.1667, 0.6667, 0.3586], ["N", 0.3333, 1.0, 0.3586], ["N", 0.1667, 0.1667, 0.3586], ["N", 0.3333, 0.5, 0.3586], ["N", 0.5, 0.8333, 0.3586], ["N", 0.5, 0.3333, 0.3586], ["N", 0.6667, 0.6667, 0.3586], ["N", 0.8333, 1.0, 0.3586], ["N", 0.6667, 0.1667, 0.3586], ["N", 0.8333, 0.5, 0.3586], ["N", 0.0, 0.8333, 0.3586], ["N", 1.0, 0.3333, 0.3586], ["H", 0.3333, 1.0, 0.3371], ["H", 0.1667, 0.1667, 0.3371], ["H", 0.3333, 0.5, 0.3371], ["H", 0.5, 0.8333, 0.3371], ["H", 0.6667, 0.6667, 0.3371], ["H", 0.6667, 0.1667, 0.3371], ["H", 0.8333, 0.5, 0.3371], ["H", 0.0, 0.8333, 0.3371], ["H", 1.0, 0.3333, 0.3371], ["Ga", 0.0041, 0.4989, 0.9995], ["Ga", 0.1752, 0.8313, 0.9966], ["Ga", 0.0051, 0.9976, 0.0013], ["Ga", 0.176, 0.3284, 0.0017], ["Ga", 0.3332, 0.6573, 0.0006], ["Ga", 0.3406, 0.1615, 0.0003], ["Ga", 0.509, 0.5005, 0.9996], ["Ga", 0.6711, 0.8319, 0.9989], ["Ga", 0.5104, 0.9957, 0.9985], ["Ga", 0.6746, 0.3292, 0.9979], ["Ga", 0.8383, 0.6615, 0.9994], ["Ga", 0.8379, 0.1642, 0.9986], ["N", 0.1687, 0.6639, 0.0136], ["N", 0.3427, 0.9942, 0.013], ["N", 0.1732, 0.1622, 0.0151], ["N", 0.3404, 0.4954, 0.0148], ["N", 0.5028, 0.827, 0.0122], ["N", 0.5087, 0.3323, 0.0122], ["N", 0.6746, 0.669, 0.0133], ["N", 0.8352, 0.9981, 0.0133], ["N", 0.6722, 0.1625, 0.013], ["N", 0.8378, 0.4957, 0.0137], ["N", 0.0068, 0.8295, 0.0121], ["N", 0.0051, 0.3306, 0.012], ["Ga", 0.1666, 0.6669, 0.0543], ["Ga", 0.3341, 0.9985, 0.054], ["Ga", 0.1678, 0.1662, 0.0554], ["Ga", 0.3346, 0.4997, 0.0551], ["Ga", 0.5005, 0.8329, 0.0542], ["Ga", 0.5014, 0.3334, 0.0539], ["Ga", 0.6677, 0.6672, 0.0544], ["Ga", 0.8332, 0.9999, 0.0545], ["Ga", 0.6671, 0.1664, 0.0542], ["Ga", 0.8336, 0.4992, 0.0545], ["Ga", 0.0014, 0.8323, 0.0539], ["Ga", 0.0003, 0.3332, 0.0543], ["N", 0.0, 0.5, 0.0682], ["N", 0.1667, 0.8333, 0.0682], ["N", 0.0, 0.0, 0.0682], ["N", 0.1667, 0.3333, 0.0682], ["N", 0.3333, 0.6667, 0.0682], ["N", 0.3333, 0.1667, 0.0682], ["N", 0.5, 0.5, 0.0682], ["N", 0.6667, 0.8333, 0.0682], ["N", 0.5, 0.0, 0.0682], ["N", 0.6667, 0.3333, 0.0682], ["N", 0.8333, 0.6667, 0.0682], ["N", 0.8333, 0.1667, 0.0682], ["Ga", 0.0, 0.5, 0.1094], ["Ga", 0.1667, 0.8333, 0.1094], ["Ga", 0.0, 0.0, 0.1094], ["Ga", 0.1667, 0.3333, 0.1094], ["Ga", 0.3333, 0.6667, 0.1094], ["Ga", 0.3333, 0.1667, 0.1094], ["Ga", 0.5, 0.5, 0.1094], ["Ga", 0.6667, 0.8333, 0.1094], ["Ga", 0.5, 0.0, 0.1094], ["Ga", 0.6667, 0.3333, 0.1094], ["Ga", 0.8333, 0.6667, 0.1094], ["Ga", 0.8333, 0.1667, 0.1094], ["N", 0.1667, 0.6667, 0.1229], ["N", 0.3333, 1.0, 0.1229], ["N", 0.1667, 0.1667, 0.1229], ["N", 0.3333, 0.5, 0.1229], ["N", 0.5, 0.8333, 0.1229], ["N", 0.5, 0.3333, 0.1229], ["N", 0.6667, 0.6667, 0.1229], ["N", 0.8333, 1.0, 0.1229], ["N", 0.6667, 0.1667, 0.1229], ["N", 0.8333, 0.5, 0.1229], ["N", 0.0, 0.8333, 0.1229], ["N", 1.0, 0.3333, 0.1229], ["Ga", 0.1667, 0.6667, 0.1641], ["Ga", 0.3333, 1.0, 0.1641], ["Ga", 0.1667, 0.1667, 0.1641], ["Ga", 0.3333, 0.5, 0.1641], ["Ga", 0.5, 0.8333, 0.1641], ["Ga", 0.5, 0.3333, 0.1641], ["Ga", 0.6667, 0.6667, 0.1641], ["Ga", 0.8333, 1.0, 0.1641], ["Ga", 0.6667, 0.1667, 0.1641], ["Ga", 0.8333, 0.5, 0.1641], ["Ga", 0.0, 0.8333, 0.1641], ["Ga", 1.0, 0.3333, 0.1641], ["N", 0.0, 0.5, 0.1775], ["N", 0.1667, 0.8333, 0.1775], ["N", 0.0, 0.0, 0.1775], ["N", 0.1667, 0.3333, 0.1775], ["N", 0.3333, 0.6667, 0.1775], ["N", 0.3333, 0.1667, 0.1775], ["N", 0.5, 0.5, 0.1775], ["N", 0.6667, 0.8333, 0.1775], ["N", 0.5, 0.0, 0.1775], ["N", 0.6667, 0.3333, 0.1775], ["N", 0.8333, 0.6667, 0.1775], ["N", 0.8333, 0.1667, 0.1775], ["Ga", 0.0, 0.5, 0.2188], ["Ga", 0.1667, 0.8333, 0.2188], ["Ga", 0.0, 0.0, 0.2188], ["Ga", 0.1667, 0.3333, 0.2188], ["Ga", 0.3333, 0.6667, 0.2188], ["Ga", 0.3333, 0.1667, 0.2188], ["Ga", 0.5, 0.5, 0.2188], ["Ga", 0.6667, 0.8333, 0.2188], ["Ga", 0.5, 0.0, 0.2188], ["Ga", 0.6667, 0.3333, 0.2188], ["Ga", 0.8333, 0.6667, 0.2188], ["Ga", 0.8333, 0.1667, 0.2188], ["N", 0.1667, 0.6667, 0.2322], ["N", 0.3333, 1.0, 0.2322], ["N", 0.1667, 0.1667, 0.2322], ["N", 0.3333, 0.5, 0.2322], ["N", 0.5, 0.8333, 0.2322], ["N", 0.5, 0.3333, 0.2322], ["N", 0.6667, 0.6667, 0.2322], ["N", 0.8333, 1.0, 0.2322], ["N", 0.6667, 0.1667, 0.2322], ["N", 0.8333, 0.5, 0.2322], ["N", 0.0, 0.8333, 0.2322], ["N", 1.0, 0.3333, 0.2322], ["H", 0.3333, 1.0, 0.2537], ["H", 0.1667, 0.1667, 0.2537], ["H", 0.3333, 0.5, 0.2537], ["H", 0.5, 0.8333, 0.2537], ["H", 0.6667, 0.6667, 0.2537], ["H", 0.6667, 0.1667, 0.2537], ["H", 0.8333, 0.5, 0.2537], ["H", 0.0, 0.8333, 0.2537], ["H", 1.0, 0.3333, 0.2537], ["Si", 0.4893, 0.2823, 0.6501], ["N", 0.9225, 0.4108, 0.8669], ["Si", 0.9629, 0.8356, 0.8483], ["Al", 0.5403, 0.5403, 0.7999], ["Si", 0.8827, 0.6161, 0.6485], ["Si", 0.2061, 0.3045, 0.9018], ["Si", 0.5694, 0.8755, 0.9339], ["N", 0.5856, 0.7862, 0.727], ["N", 0.1757, 0.8428, 0.7191], ["N", 0.1156, 0.1134, 0.7311], ["Si", 0.1784, 0.151, 0.9511], ["Si", 0.1905, 0.0553, 0.6443], ["Si", 0.9339, 0.9974, 0.7438], ["N", 0.3751, 0.9819, 0.9076], ["Si", 0.0659, 0.2904, 0.7509], ["N", 0.8698, 0.6858, 0.8636], ["Si", 0.5384, 0.0567, 0.8931], ["N", 0.3745, 0.434, 0.8184], ["N", 0.5408, 0.0082, 0.9554], ["N", 0.7998, 0.6175, 0.9603], ["N", 0.8206, 0.9837, 0.8135], ["N", 0.5307, 0.5967, 0.8617], ["N", 0.1736, 0.1455, 0.9149], ["N", 0.9478, 0.7398, 0.6771], ["Si", 0.3437, 0.4935, 0.9492], ["N", 0.6959, 0.847, 0.9554], ["N", 0.1982, 0.6606, 0.9113], ["N", 0.7997, 0.4717, 0.668], ["N", 0.2173, 0.313, 0.7678], ["N", 0.703, 0.9851, 0.6771], ["N", 0.8899, 0.9896, 0.9105], ["N", 0.4053, 0.3353, 0.7221], ["N", 0.846, 0.8545, 0.764], ["N", 0.1692, 0.0139, 0.6786], ["N", 0.8054, 0.2298, 0.8143], ["N", 0.343, 0.1059, 0.7551], ["Si", 0.6135, 0.8248, 0.6916], ["N", 0.0495, 0.3115, 0.908], ["Al", 0.7575, 0.3021, 0.6544], ["N", 0.2066, 0.3802, 0.6301], ["N", 0.2641, 0.3081, 0.8685], ["N", 0.3115, 0.1276, 0.9615], ["Si", 0.8261, 0.2142, 0.7737], ["N", 0.6792, 0.1791, 0.757], ["Si", 0.8553, 0.4006, 0.833], ["N", 0.8198, 0.2633, 0.6933], ["N", 0.6889, 0.3361, 0.8483], ["Al", 0.4964, 0.0783, 0.7707], ["Si", 0.694, 0.174, 0.9407], ["N", 0.5085, 0.5601, 0.6295], ["Si", 0.4335, 0.7952, 0.7255], ["N", 0.682, 0.8563, 0.626], ["N", 0.7115, 0.6769, 0.9116], ["N", 0.4976, 0.9585, 0.6347], ["Si", 0.2366, 0.5139, 0.7039], ["Si", 0.6168, 0.1675, 0.8332], ["Al", 0.0689, 0.7354, 0.8067], ["Si", 0.5791, 0.4625, 0.7334], ["Al", 0.6606, 0.1975, 0.7196], ["N", 0.8276, 0.5105, 0.9093], ["Si", 0.0662, 0.0652, 0.6971], ["N", 0.298, 0.6111, 0.9618], ["Si", 0.6046, 0.7039, 0.8899], ["Si", 0.3648, 0.471, 0.8539], ["N", 0.4854, 0.7345, 0.9101], ["N", 0.194, 0.3234, 0.9602], ["Si", 0.6644, 0.986, 0.6424], ["Si", 0.8341, 0.8511, 0.8004], ["N", 0.0967, 0.3673, 0.718], ["N", 0.6804, 0.7312, 0.6746], ["N", 0.8465, 0.1613, 0.9543], ["Si", 0.0417, 0.9868, 0.901], ["Si", 0.1507, 0.3447, 0.6637], ["Al", 0.0232, 0.3336, 0.9459], ["Si", 0.9631, 0.2981, 0.8795], ["Si", 0.5969, 0.7524, 0.8386], ["Si", 0.0569, 0.5204, 0.7876], ["N", 0.2136, 0.8171, 0.957], ["Si", 0.3826, 0.8256, 0.6561], ["N", 0.273, 0.5627, 0.8622], ["Al", 0.8643, 0.142, 0.674], ["N", 0.317, 0.469, 0.678], ["N", 0.047, 0.1748, 0.673], ["Si", 0.3115, 0.6135, 0.8979], ["Al", 0.419, 0.9167, 0.8301], ["Si", 0.8208, 0.7619, 0.6949], ["N", 0.5438, 0.0408, 0.8582], ["N", 0.7349, 0.6281, 0.7193], ["Si", 0.7802, 0.9973, 0.8859], ["Si", 0.8666, 0.6801, 0.8987], ["N", 0.0912, 0.9466, 0.62], ["N", 0.7169, 0.3226, 0.9587], ["Si", 0.3547, 0.5286, 0.6429], ["N", 0.697, 0.848, 0.8674], ["N", 0.2274, 0.7777, 0.8287], ["Si", 0.4816, 0.2631, 0.7006], ["N", 0.2683, 0.6454, 0.7263], ["Si", 0.9769, 0.4091, 0.703], ["N", 0.6603, 0.0068, 0.9095], ["Si", 0.896, 0.1402, 0.8263], ["Si", 0.1805, 0.652, 0.9474], ["Si", 0.3361, 0.9901, 0.7295], ["N", 0.319, 0.4708, 0.9136], ["N", 0.9803, 0.5483, 0.7183], ["N", 0.9851, 0.3681, 0.7691], ["N", 0.0104, 0.0313, 0.9623], ["N", 0.4456, 0.7942, 0.6861], ["Si", 0.7601, 0.3735, 0.8845], ["N", 0.1989, 0.5248, 0.8043], ["Si", 0.127, 0.6794, 0.7359], ["Al", 0.1969, 0.8267, 0.9087], ["N", 0.0773, 0.2373, 0.8206], ["Al", 0.1397, 0.1651, 0.8475], ["N", 0.0056, 0.5042, 0.9562], ["N", 0.5102, 0.5392, 0.9597], ["N", 0.4256, 0.9191, 0.745], ["N", 0.0295, 0.8288, 0.9093], ["Al", 0.812, 0.5216, 0.7051], ["N", 0.9099, 0.133, 0.7542], ["N", 0.665, 0.2267, 0.9052], ["N", 0.1033, 0.6764, 0.7706], ["N", 0.3356, 0.1929, 0.6325], ["N", 0.9038, 0.9303, 0.7082], ["N", 0.673, 0.7109, 0.8113], ["N", 0.6161, 0.2891, 0.6306], ["N", 0.4612, 0.7713, 0.8271], ["N", 0.8819, 0.14, 0.8638], ["Si", 0.2793, 0.2178, 0.7473], ["N", 0.005, 0.5917, 0.6284], ["N", 0.6456, 0.3639, 0.7177], ["N", 0.5747, 0.537, 0.7634], ["N", 0.3079, 0.6595, 0.6347], ["Al", 0.3608, 0.0018, 0.9464], ["N", 0.4978, 0.0797, 0.808], ["N", 0.2112, 0.7859, 0.6625], ["Si", 0.2151, 0.376, 0.8021], ["Si", 0.6703, 0.7059, 0.6394], ["N", 0.7922, 0.6656, 0.6272], ["N", 0.7997, 0.1654, 0.6357], ["Si", 0.675, 0.6539, 0.9467], ["Si", 0.8304, 0.4883, 0.9458], ["N", 0.0556, 0.995, 0.8641], ["Si", 0.1239, 0.8389, 0.6852], ["Si", 0.1391, 0.6162, 0.6493], ["N", 0.9477, 0.533, 0.8116], ["N", 0.978, 0.838, 0.813], ["Si", 0.2821, 0.6557, 0.8309], ["Al", 0.6828, 0.7183, 0.7485], ["N", 0.4626, 0.1008, 0.7038], ["Si", 0.8643, 0.007, 0.9457], ["N", 0.0922, 0.4739, 0.673]]}, "structure_after_r2scan": {"lattice_angstrom": [[9.567, 5.524, 0.0], [-9.567, 5.524, 0.0], [0.0, 0.0, 47.489]], "sites_fractional": [["Ga", 0.9928, 0.5144, 0.5914], ["Ga", 0.149, 0.8468, 0.5915], ["Ga", 0.0017, 0.9933, 0.5903], ["Ga", 0.1636, 0.3395, 0.5917], ["Ga", 0.3267, 0.6727, 0.5909], ["Ga", 0.3289, 0.1739, 0.5913], ["Ga", 0.4965, 0.5104, 0.5902], ["Ga", 0.6654, 0.8415, 0.5875], ["Ga", 0.4909, 0.9964, 0.5941], ["Ga", 0.6536, 0.3276, 0.5917], ["Ga", 0.82, 0.6653, 0.5888], ["Ga", 0.8307, 0.1729, 0.5943], ["N", 0.1635, 0.6796, 0.5783], ["N", 0.3299, 0.0049, 0.5791], ["N", 0.1625, 0.1723, 0.5776], ["N", 0.3271, 0.5064, 0.577], ["N", 0.4925, 0.8357, 0.5769], ["N", 0.4944, 0.3401, 0.5777], ["N", 0.6589, 0.6714, 0.575], ["N", 0.8405, 0.0117, 0.5781], ["N", 0.6596, 0.1622, 0.5788], ["N", 0.8203, 0.4953, 0.5774], ["N", 0.9837, 0.8243, 0.5735], ["N", 0.9951, 0.3425, 0.5799], ["Ga", 0.1666, 0.6689, 0.5367], ["Ga", 0.3337, 0.0004, 0.5371], ["Ga", 0.1663, 0.1677, 0.5364], ["Ga", 0.3328, 0.501, 0.5362], ["Ga", 0.4982, 0.8336, 0.5361], ["Ga", 0.4996, 0.3344, 0.5364], ["Ga", 0.6661, 0.6669, 0.5351], ["Ga", 0.8359, 0.0029, 0.5366], ["Ga", 0.6657, 0.1653, 0.5373], ["Ga", 0.8314, 0.4991, 0.5363], ["Ga", 0.9984, 0.8321, 0.5343], ["Ga", 0.9988, 0.334, 0.5374], ["N", 0.0, 0.5, 0.5227], ["N", 0.1667, 0.8333, 0.5227], ["N", 0.0, 0.0, 0.5227], ["N", 0.1667, 0.3333, 0.5227], ["N", 0.3333, 0.6667, 0.5227], ["N", 0.3333, 0.1667, 0.5227], ["N", 0.5, 0.5, 0.5227], ["N", 0.6667, 0.8333, 0.5227], ["N", 0.5, 0.0, 0.5227], ["N", 0.6667, 0.3333, 0.5227], ["N", 0.8333, 0.6667, 0.5227], ["N", 0.8333, 0.1667, 0.5227], ["Ga", 0.0, 0.5, 0.4814], ["Ga", 0.1667, 0.8333, 0.4814], ["Ga", 0.0, 0.0, 0.4814], ["Ga", 0.1667, 0.3333, 0.4814], ["Ga", 0.3333, 0.6667, 0.4814], ["Ga", 0.3333, 0.1667, 0.4814], ["Ga", 0.5, 0.5, 0.4814], ["Ga", 0.6667, 0.8333, 0.4814], ["Ga", 0.5, 0.0, 0.4814], ["Ga", 0.6667, 0.3333, 0.4814], ["Ga", 0.8333, 0.6667, 0.4814], ["Ga", 0.8333, 0.1667, 0.4814], ["N", 0.1667, 0.6667, 0.468], ["N", 0.3333, 1.0, 0.468], ["N", 0.1667, 0.1667, 0.468], ["N", 0.3333, 0.5, 0.468], ["N", 0.5, 0.8333, 0.468], ["N", 0.5, 0.3333, 0.468], ["N", 0.6667, 0.6667, 0.468], ["N", 0.8333, 1.0, 0.468], ["N", 0.6667, 0.1667, 0.468], ["N", 0.8333, 0.5, 0.468], ["N", 0.0, 0.8333, 0.468], ["N", 1.0, 0.3333, 0.468], ["Ga", 0.1667, 0.6667, 0.4268], ["Ga", 0.3333, 1.0, 0.4268], ["Ga", 0.1667, 0.1667, 0.4268], ["Ga", 0.3333, 0.5, 0.4268], ["Ga", 0.5, 0.8333, 0.4268], ["Ga", 0.5, 0.3333, 0.4268], ["Ga", 0.6667, 0.6667, 0.4268], ["Ga", 0.8333, 1.0, 0.4268], ["Ga", 0.6667, 0.1667, 0.4268], ["Ga", 0.8333, 0.5, 0.4268], ["Ga", 0.0, 0.8333, 0.4268], ["Ga", 1.0, 0.3333, 0.4268], ["N", 0.0, 0.5, 0.4133], ["N", 0.1667, 0.8333, 0.4133], ["N", 0.0, 0.0, 0.4133], ["N", 0.1667, 0.3333, 0.4133], ["N", 0.3333, 0.6667, 0.4133], ["N", 0.3333, 0.1667, 0.4133], ["N", 0.5, 0.5, 0.4133], ["N", 0.6667, 0.8333, 0.4133], ["N", 0.5, 0.0, 0.4133], ["N", 0.6667, 0.3333, 0.4133], ["N", 0.8333, 0.6667, 0.4133], ["N", 0.8333, 0.1667, 0.4133], ["Ga", 0.0, 0.5, 0.3721], ["Ga", 0.1667, 0.8333, 0.3721], ["Ga", 0.0, 0.0, 0.3721], ["Ga", 0.1667, 0.3333, 0.3721], ["Ga", 0.3333, 0.6667, 0.3721], ["Ga", 0.3333, 0.1667, 0.3721], ["Ga", 0.5, 0.5, 0.3721], ["Ga", 0.6667, 0.8333, 0.3721], ["Ga", 0.5, 0.0, 0.3721], ["Ga", 0.6667, 0.3333, 0.3721], ["Ga", 0.8333, 0.6667, 0.3721], ["Ga", 0.8333, 0.1667, 0.3721], ["N", 0.1667, 0.6667, 0.3586], ["N", 0.3333, 1.0, 0.3586], ["N", 0.1667, 0.1667, 0.3586], ["N", 0.3333, 0.5, 0.3586], ["N", 0.5, 0.8333, 0.3586], ["N", 0.5, 0.3333, 0.3586], ["N", 0.6667, 0.6667, 0.3586], ["N", 0.8333, 1.0, 0.3586], ["N", 0.6667, 0.1667, 0.3586], ["N", 0.8333, 0.5, 0.3586], ["N", 0.0, 0.8333, 0.3586], ["N", 1.0, 0.3333, 0.3586], ["H", 0.3333, 1.0, 0.3371], ["H", 0.1667, 0.1667, 0.3371], ["H", 0.3333, 0.5, 0.3371], ["H", 0.5, 0.8333, 0.3371], ["H", 0.6667, 0.6667, 0.3371], ["H", 0.6667, 0.1667, 0.3371], ["H", 0.8333, 0.5, 0.3371], ["H", 0.0, 0.8333, 0.3371], ["H", 1.0, 0.3333, 0.3371], ["Ga", 0.0038, 0.4985, 0.9999], ["Ga", 0.175, 0.8307, 0.997], ["Ga", 0.0051, 0.9975, 0.0017], ["Ga", 0.1762, 0.3279, 0.0021], ["Ga", 0.3328, 0.6568, 0.0011], ["Ga", 0.3398, 0.1609, 0.0007], ["Ga", 0.5087, 0.5005, 0.0001], ["Ga", 0.6717, 0.8318, 0.9993], ["Ga", 0.5105, 0.9955, 0.9989], ["Ga", 0.675, 0.3286, 0.9983], ["Ga", 0.8376, 0.6603, 0.0], ["Ga", 0.8377, 0.1633, 0.9989], ["N", 0.1686, 0.6635, 0.0138], ["N", 0.3426, 0.9936, 0.0132], ["N", 0.1732, 0.1621, 0.0154], ["N", 0.3402, 0.495, 0.0151], ["N", 0.5031, 0.8268, 0.0124], ["N", 0.5089, 0.3321, 0.0123], ["N", 0.6745, 0.6687, 0.0137], ["N", 0.8353, 0.9978, 0.0137], ["N", 0.6724, 0.1621, 0.0133], ["N", 0.8378, 0.4949, 0.014], ["N", 0.0066, 0.8291, 0.0123], ["N", 0.0052, 0.3302, 0.0122], ["Ga", 0.1664, 0.6668, 0.0545], ["Ga", 0.3342, 0.9984, 0.0542], ["Ga", 0.1677, 0.1662, 0.0556], ["Ga", 0.3345, 0.4996, 0.0554], ["Ga", 0.5005, 0.8329, 0.0542], ["Ga", 0.5014, 0.3334, 0.054], ["Ga", 0.6677, 0.6674, 0.0546], ["Ga", 0.8331, 0.9999, 0.0547], ["Ga", 0.6671, 0.1662, 0.0544], ["Ga", 0.8336, 0.4991, 0.0547], ["Ga", 0.0014, 0.8322, 0.054], ["Ga", 0.0002, 0.3331, 0.0543], ["N", 0.0, 0.5, 0.0682], ["N", 0.1667, 0.8333, 0.0682], ["N", 0.0, 0.0, 0.0682], ["N", 0.1667, 0.3333, 0.0682], ["N", 0.3333, 0.6667, 0.0682], ["N", 0.3333, 0.1667, 0.0682], ["N", 0.5, 0.5, 0.0682], ["N", 0.6667, 0.8333, 0.0682], ["N", 0.5, 0.0, 0.0682], ["N", 0.6667, 0.3333, 0.0682], ["N", 0.8333, 0.6667, 0.0682], ["N", 0.8333, 0.1667, 0.0682], ["Ga", 0.0, 0.5, 0.1094], ["Ga", 0.1667, 0.8333, 0.1094], ["Ga", 0.0, 0.0, 0.1094], ["Ga", 0.1667, 0.3333, 0.1094], ["Ga", 0.3333, 0.6667, 0.1094], ["Ga", 0.3333, 0.1667, 0.1094], ["Ga", 0.5, 0.5, 0.1094], ["Ga", 0.6667, 0.8333, 0.1094], ["Ga", 0.5, 0.0, 0.1094], ["Ga", 0.6667, 0.3333, 0.1094], ["Ga", 0.8333, 0.6667, 0.1094], ["Ga", 0.8333, 0.1667, 0.1094], ["N", 0.1667, 0.6667, 0.1229], ["N", 0.3333, 1.0, 0.1229], ["N", 0.1667, 0.1667, 0.1229], ["N", 0.3333, 0.5, 0.1229], ["N", 0.5, 0.8333, 0.1229], ["N", 0.5, 0.3333, 0.1229], ["N", 0.6667, 0.6667, 0.1229], ["N", 0.8333, 1.0, 0.1229], ["N", 0.6667, 0.1667, 0.1229], ["N", 0.8333, 0.5, 0.1229], ["N", 0.0, 0.8333, 0.1229], ["N", 1.0, 0.3333, 0.1229], ["Ga", 0.1667, 0.6667, 0.1641], ["Ga", 0.3333, 1.0, 0.1641], ["Ga", 0.1667, 0.1667, 0.1641], ["Ga", 0.3333, 0.5, 0.1641], ["Ga", 0.5, 0.8333, 0.1641], ["Ga", 0.5, 0.3333, 0.1641], ["Ga", 0.6667, 0.6667, 0.1641], ["Ga", 0.8333, 1.0, 0.1641], ["Ga", 0.6667, 0.1667, 0.1641], ["Ga", 0.8333, 0.5, 0.1641], ["Ga", 0.0, 0.8333, 0.1641], ["Ga", 1.0, 0.3333, 0.1641], ["N", 0.0, 0.5, 0.1775], ["N", 0.1667, 0.8333, 0.1775], ["N", 0.0, 0.0, 0.1775], ["N", 0.1667, 0.3333, 0.1775], ["N", 0.3333, 0.6667, 0.1775], ["N", 0.3333, 0.1667, 0.1775], ["N", 0.5, 0.5, 0.1775], ["N", 0.6667, 0.8333, 0.1775], ["N", 0.5, 0.0, 0.1775], ["N", 0.6667, 0.3333, 0.1775], ["N", 0.8333, 0.6667, 0.1775], ["N", 0.8333, 0.1667, 0.1775], ["Ga", 0.0, 0.5, 0.2188], ["Ga", 0.1667, 0.8333, 0.2188], ["Ga", 0.0, 0.0, 0.2188], ["Ga", 0.1667, 0.3333, 0.2188], ["Ga", 0.3333, 0.6667, 0.2188], ["Ga", 0.3333, 0.1667, 0.2188], ["Ga", 0.5, 0.5, 0.2188], ["Ga", 0.6667, 0.8333, 0.2188], ["Ga", 0.5, 0.0, 0.2188], ["Ga", 0.6667, 0.3333, 0.2188], ["Ga", 0.8333, 0.6667, 0.2188], ["Ga", 0.8333, 0.1667, 0.2188], ["N", 0.1667, 0.6667, 0.2322], ["N", 0.3333, 1.0, 0.2322], ["N", 0.1667, 0.1667, 0.2322], ["N", 0.3333, 0.5, 0.2322], ["N", 0.5, 0.8333, 0.2322], ["N", 0.5, 0.3333, 0.2322], ["N", 0.6667, 0.6667, 0.2322], ["N", 0.8333, 1.0, 0.2322], ["N", 0.6667, 0.1667, 0.2322], ["N", 0.8333, 0.5, 0.2322], ["N", 0.0, 0.8333, 0.2322], ["N", 1.0, 0.3333, 0.2322], ["H", 0.3333, 1.0, 0.2537], ["H", 0.1667, 0.1667, 0.2537], ["H", 0.3333, 0.5, 0.2537], ["H", 0.5, 0.8333, 0.2537], ["H", 0.6667, 0.6667, 0.2537], ["H", 0.6667, 0.1667, 0.2537], ["H", 0.8333, 0.5, 0.2537], ["H", 0.0, 0.8333, 0.2537], ["H", 1.0, 0.3333, 0.2537], ["Si", 0.4865, 0.282, 0.6498], ["N", 0.9213, 0.4096, 0.8673], ["Si", 0.9628, 0.8348, 0.8486], ["Al", 0.5367, 0.5396, 0.7995], ["Si", 0.8813, 0.6148, 0.6488], ["Si", 0.2023, 0.3037, 0.9021], ["Si", 0.5698, 0.8759, 0.9345], ["N", 0.5825, 0.7854, 0.7275], ["N", 0.1726, 0.8404, 0.7197], ["N", 0.1112, 0.1115, 0.7316], ["Si", 0.1777, 0.15, 0.9512], ["Si", 0.1874, 0.0517, 0.6444], ["Si", 0.9301, 0.9938, 0.744], ["N", 0.3742, 0.9806, 0.9084], ["Si", 0.0628, 0.2854, 0.7513], ["N", 0.8698, 0.6867, 0.8644], ["Si", 0.537, 0.057, 0.8935], ["N", 0.3732, 0.4318, 0.8189], ["N", 0.5406, 0.0071, 0.9562], ["N", 0.7972, 0.6145, 0.9611], ["N", 0.8266, 0.9816, 0.8147], ["N", 0.5274, 0.5946, 0.8628], ["N", 0.1716, 0.1451, 0.9152], ["N", 0.9444, 0.7358, 0.6781], ["Si", 0.3422, 0.4922, 0.9496], ["N", 0.696, 0.8469, 0.9562], ["N", 0.1978, 0.6604, 0.9119], ["N", 0.8002, 0.4704, 0.6688], ["N", 0.2141, 0.3091, 0.7686], ["N", 0.6999, 0.9834, 0.6774], ["N", 0.8883, 0.9878, 0.9109], ["N", 0.4025, 0.3315, 0.7228], ["N", 0.8433, 0.8507, 0.7645], ["N", 0.1657, 0.0121, 0.6791], ["N", 0.7998, 0.2254, 0.8152], ["N", 0.3389, 0.1025, 0.7559], ["Si", 0.6102, 0.8234, 0.6918], ["N", 0.0466, 0.3111, 0.9087], ["Al", 0.7564, 0.3005, 0.6547], ["N", 0.2037, 0.3778, 0.6306], ["N", 0.2592, 0.3068, 0.8689], ["N", 0.3096, 0.1253, 0.962], ["Si", 0.8227, 0.2103, 0.7737], ["N", 0.6756, 0.1781, 0.7575], ["Si", 0.8519, 0.3968, 0.8335], ["N", 0.8166, 0.261, 0.6941], ["N", 0.6865, 0.3348, 0.8489], ["Al", 0.4931, 0.0752, 0.7712], ["Si", 0.6939, 0.1719, 0.9408], ["N", 0.5065, 0.5555, 0.6303], ["Si", 0.4296, 0.7925, 0.7257], ["N", 0.6781, 0.8536, 0.6266], ["N", 0.7104, 0.6756, 0.9122], ["N", 0.4949, 0.9578, 0.6352], ["Si", 0.231, 0.5108, 0.704], ["Si", 0.6144, 0.1661, 0.8336], ["Al", 0.0655, 0.7306, 0.8073], ["Si", 0.5763, 0.4624, 0.7333], ["Al", 0.6589, 0.1992, 0.7199], ["N", 0.8264, 0.51, 0.9099], ["Si", 0.0625, 0.0633, 0.6973], ["N", 0.2962, 0.6094, 0.9624], ["Si", 0.6031, 0.7028, 0.8907], ["Si", 0.3626, 0.4686, 0.8541], ["N", 0.485, 0.7338, 0.9113], ["N", 0.1935, 0.3223, 0.9608], ["Si", 0.6617, 0.9846, 0.6427], ["Si", 0.833, 0.8461, 0.8005], ["N", 0.0926, 0.3656, 0.719], ["N", 0.6756, 0.7278, 0.6752], ["N", 0.8458, 0.1594, 0.9551], ["Si", 0.0405, 0.9854, 0.9013], ["Si", 0.1481, 0.3418, 0.664], ["Al", 0.0217, 0.332, 0.9464], ["Si", 0.9614, 0.2968, 0.8799], ["Si", 0.5952, 0.7488, 0.8395], ["Si", 0.0551, 0.5159, 0.7881], ["N", 0.2134, 0.8161, 0.9574], ["Si", 0.3798, 0.8235, 0.6564], ["N", 0.275, 0.5647, 0.8627], ["Al", 0.86, 0.1401, 0.6743], ["N", 0.3141, 0.4658, 0.6787], ["N", 0.0422, 0.1734, 0.674], ["Si", 0.3118, 0.6139, 0.8985], ["Al", 0.4167, 0.9169, 0.8306], ["Si", 0.8169, 0.7594, 0.695], ["N", 0.5415, 0.0395, 0.8588], ["N", 0.7318, 0.6272, 0.72], ["Si", 0.7792, 0.997, 0.8864], ["Si", 0.8664, 0.6802, 0.8994], ["N", 0.0874, 0.9415, 0.6206], ["N", 0.7172, 0.3206, 0.9592], ["Si", 0.3525, 0.5254, 0.6434], ["N", 0.6924, 0.8465, 0.8683], ["N", 0.2259, 0.7764, 0.8291], ["Si", 0.4791, 0.2619, 0.7006], ["N", 0.2651, 0.6426, 0.7269], ["Si", 0.9731, 0.4067, 0.7036], ["N", 0.6607, 0.0083, 0.9103], ["Si", 0.8932, 0.1395, 0.8269], ["Si", 0.1792, 0.6504, 0.9478], ["Si", 0.3339, 0.9872, 0.7298], ["N", 0.3159, 0.4696, 0.9142], ["N", 0.9755, 0.5446, 0.7199], ["N", 0.9831, 0.3626, 0.7706], ["N", 0.0098, 0.031, 0.9628], ["N", 0.4425, 0.7943, 0.6868], ["Si", 0.7588, 0.3733, 0.8849], ["N", 0.1974, 0.5221, 0.8052], ["Si", 0.1262, 0.6771, 0.7359], ["Al", 0.1955, 0.8259, 0.9098], ["N", 0.0748, 0.2365, 0.8214], ["Al", 0.1388, 0.1621, 0.8477], ["N", 0.0047, 0.5031, 0.957], ["N", 0.5089, 0.5388, 0.9604], ["N", 0.4199, 0.9139, 0.7464], ["N", 0.028, 0.828, 0.9106], ["Al", 0.8109, 0.5233, 0.7058], ["N", 0.9057, 0.1282, 0.7553], ["N", 0.6642, 0.2266, 0.9057], ["N", 0.1027, 0.6729, 0.7714], ["N", 0.3325, 0.1898, 0.6329], ["N", 0.9014, 0.9272, 0.7087], ["N", 0.6711, 0.7086, 0.8123], ["N", 0.6178, 0.2927, 0.6313], ["N", 0.4592, 0.7708, 0.8285], ["N", 0.8805, 0.1389, 0.8644], ["Si", 0.2754, 0.2146, 0.7474], ["N", 0.0015, 0.5863, 0.6293], ["N", 0.6432, 0.3643, 0.7179], ["N", 0.5711, 0.5358, 0.7635], ["N", 0.3064, 0.6578, 0.6355], ["Al", 0.3613, 0.0013, 0.9469], ["N", 0.4941, 0.0777, 0.8087], ["N", 0.2083, 0.7841, 0.6631], ["Si", 0.2134, 0.3724, 0.8023], ["Si", 0.6671, 0.7035, 0.6398], ["N", 0.7906, 0.6645, 0.628], ["N", 0.7978, 0.1643, 0.6363], ["Si", 0.6735, 0.6517, 0.9471], ["Si", 0.8293, 0.4868, 0.9461], ["N", 0.0568, 0.9931, 0.8646], ["Si", 0.1211, 0.8375, 0.6856], ["Si", 0.1375, 0.6146, 0.6498], ["N", 0.9478, 0.5303, 0.8123], ["N", 0.9768, 0.8343, 0.8134], ["Si", 0.2805, 0.6542, 0.8314], ["Al", 0.6793, 0.7168, 0.7483], ["N", 0.4618, 0.1011, 0.7054], ["Si", 0.8637, 0.0058, 0.946], ["N", 0.0915, 0.4743, 0.6744]]}, "definitions": "The barrier for holes is the channel's valence edge less the insulator's, and that for electrons is the insulator's conduction edge less the channel's. By our own rule, the glass's valence edge passes over one filled level for every 20 anions, which in oxides usually puts it 0.2 to 0.7 eV under the highest, and with nitrogen can put it further. Its conduction edge passes over up to as many empty levels that are spread over fewer than ten atoms.", "run_times": ["r²SCAN and HSE06 on the channel's crystal (4 atoms): 11 s on 16 vCPUs (Intel Xeon).", "melt, quench and vibrations of the glass with PET-MAD, 6 runs (136 atoms): 3,605 to 3,691 s each on 4 vCPUs (AMD EPYC).", "r²SCAN relaxation of the glass in the DFT code, 5 runs (136 atoms): 85 to 642 s each on 16 vCPUs (AMD EPYC, Intel Xeon).", "levels of the glass in the DFT code, once with HSE06 and twice with dielectric-dependent PBE0, 5 runs (136 atoms): 170 to 253 s each on 16 vCPUs (AMD EPYC).", "r²SCAN relaxation of the glass in the DFT code, with no result: 170 s on 16 vCPUs (AMD EPYC).", "melt and quench of the insulator on the channel with PET-MAD, 10 runs (319 atoms): 1,586 to 2,080 s each on 16 vCPUs (AMD EPYC).", "r²SCAN relaxation of the stack in the DFT code, 10 runs (409 atoms): 298 to 858 s each on 16 vCPUs (Intel Xeon)."]}